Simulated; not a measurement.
{"formula": "MnAu6Zn2", "space_group": "C2/c", "property": "magnetic ground state among collinear orders", "method": {"name": "r²SCAN", "program": "dft", "known_error": "On metals of V to Ni other than oxides and halides in our tests, it told rightly whether a magnet has a net moment or is an antiferromagnet in 82 of 96, made strong magnets' net moments 14% too large on average, and gave moments to 13 of 22 that have no magnetic order. Its competing phases and elements may have used any of our builds. Put on one zero, their energies agreed within 0.13 meV per atom in nine of ten, but about one magnetic run in fifty ended in another state."}, "notes": ["The moments are spins alone, and a site's is that within a sphere whose radius is about 0.4 of its atom's shortest bond.", "A label such as Au2 counts that element's sites, in the structure's order.", "The values with spin–orbit coupling rest on a further run, with no atom moved and the spins started along c. All the others leave it out.", "Plain r²SCAN's moments in the antiferromagnetic metals that we tested were about right where the measured ones are large, but 1 to 2 μB too high where those are about 2 μB or less. Plain r²SCAN also gives moments, small or large, to many metals that have no magnetic order."], "caution": "Some of these results are doubtful; see the notes after them.", "structure": {"cell": {"a": 12.449, "b": 9.467, "c": 5.116, "beta": 94.26}, "sites": [["Mn", "4e", 0, 0.116, 0.25], ["Au", "8f", 0.0524, 0.3693, 0.5083], ["Au", "8f", 0.1159, 0.1309, 0.8065], ["Au", "8f", 0.223, 0.1339, 0.3248], ["Zn", "8f", 0.1652, 0.3836, 0.091]], "relaxed_in": "r²SCAN", "starting_structure": "a calculated one from the Alexandria database"}, "values": {"magnetic_order": "antiferromagnetic", "kind_of_order_is_decided_in_this_method": true, "net_moment_μB_per_formula_unit": 0.0, "site_moments_μB": {"Mn": [4.26, -4.26], "Au2": [0.05, -0.05]}, "with_spin_orbit": {"sizes_of_spin_moments_μB": {"Mn": 4.25}}, "without_it_on_the_same_k_points": {"sizes_of_spin_moments_μB": {"Mn": 4.25}}, "list_of_orders": [{"order": "the ground state's order (spins opposed in none of the Mn–Mn pairs at 3.37 Å and all at 7.03 Å)", "energy_meV_per_magnetic_atom": -8.8}, {"order": "parallel spins", "energy_meV_per_magnetic_atom": 0}, {"order": "spins opposed in all of the Mn–Mn pairs at 3.37 Å and all at 7.03 Å", "energy_meV_per_magnetic_atom": 9.5}, {"order": "spins opposed in none of the Mn–Mn pairs at 3.37 Å and half at 7.03 Å", "energy_meV_per_magnetic_atom": 12.5}]}, "ground_state": {"method": "r²SCAN", "program": "dft", "energy_above_hull_meV_per_atom": 36}, "notes_on_the_results": {"notes": ["By their coarse meshes of k-points, the list's energies can be several meV off.", "Spins are parallel out to 5.12 Å, and opposed in all of the Mn–Mn pairs at 7.03 Å and in all at 7.35 Å. The spins form alternating (100) layers, 6.2 Å apart.", "This is the lowest state found from 16 collinear starts. The list's distances and energies, per Mn, are from rougher runs with fewer k-points, on one structure close to the final one. With the two compared states relaxed and with the full k-points, this state lies 4.5 meV per Mn below parallel spins. The list leaves out further states, from +13.5 up."]}}